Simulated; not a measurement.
{"formula": "SrCuGa2", "space_group": "Cmcm", "property": "relaxed structure and formation energy", "method": {"name": "r²SCAN", "program": "dft", "known_error": "On alloys and other crystals with few anions or none in our tests, it missed measured formation enthalpies by 0.05 eV per atom and volumes by 1.5% on average. Its competing phases and elements may have used any of our builds. Put on one zero, their energies agreed within 0.13 meV per atom in nine of ten, but about one magnetic run in fifty ended in another state."}, "notes": ["A learned potential took the relaxation's first steps, and DFT finished it. No distortion of lower symmetry was looked for, except any that an order of spins or orbitals brings, so the crystal may be unstable against one.", "The hull is built from a list of measured and predicted phases of these elements, in the same method. Most of those were relaxed by a learned potential and then loosely by DFT, which in a few left the potential's cell as it was.", "In our tests the cohesive energies of 22 transition metals missed by 0.4 eV per atom on average, and a compound carries its elements' errors in proportion.", "The states at the Fermi level are averaged over about 0.1 eV.", "The formation energy is relative to fcc Sr (ferromagnetic in r²SCAN, unlike the real metal; the moments lower that metal by about 8 meV per Sr atom), fcc Cu and α-Ga.", "Our list of phases has no other structure of this formula, so none was compared."], "structure": {"cell": {"a": 4.081, "b": 11.564, "c": 7.079}, "sites": [["Sr", "4c", 0, 0.0492, 0.25], ["Cu", "4c", 0, 0.7724, 0.25], ["Ga", "8f", 0, 0.3272, 0.0621]], "relaxed_in": "r²SCAN", "before_relaxation": {"source": "a calculated one from the Alexandria database", "space_group": "Cmcm", "cell": {"a": 4.159, "b": 11.562, "c": 7.136}, "sites": [["Sr", "4c", 0, 0.0521, 0.25], ["Cu", "4c", 0, 0.7761, 0.25], ["Ga", "8f", 0, 0.331, 0.06]]}}, "values": {"formation_energy_eV_per_atom": -0.405, "energy_above_hull_meV_per_atom": 47, "cohesive_energy_eV_per_atom": 3.25, "band_gap_eV": 0.0, "states_at_fermi_level_per_eV_per_atom": 0.38, "unenhanced_sommerfeld_coefficient_mJ_per_K2_per_mol_of_atoms": 0.89, "density_g_per_cm3": 5.78, "volume_Å3_per_atom": 20.88, "magnetic_order": "none", "dimensions_of_bonding": 3, "is_polar": false, "nearest_neighbours_Å": {"Cu–Ga": 2.49, "Sr–Cu": 3.2}, "neighbours": {"Sr": "3 Cu (1 at 3.20 and 2 at 3.29 Å), 10 Ga (4 at 3.33, 2 at 3.48 and 4 at 3.54 Å) and 2 Sr at 3.72 Å", "Cu": "6 Ga (2 at 2.49 and 4 at 2.52 Å) and 3 Sr (1 at 3.20 and 2 at 3.29 Å)", "Ga": "3 Cu (1 at 2.49 and 2 at 2.52 Å), 3 Ga (1 at 2.66 and 2 at 2.85 Å) and 5 Sr (2 at 3.33, 1 at 3.48 and 2 at 3.54 Å)"}, "lowest_mixture_of_other_formulas": [{"formula": "SrGa2", "space_group": "P6/mmm", "share_of_atoms": 0.75, "formation_energy_eV_per_atom": -0.602, "structure_is_from": "the Materials Project"}, {"formula": "Cu", "share_of_atoms": 0.25}], "energy_above_that_mixture_meV_per_atom": 47}, "notes_on_the_results": {"notes": ["The relaxed crystal is itself among the listed phases, one from Alexandria.", "No moments survive from a start with parallel spins."]}, "run_times": {"relaxation_and_ground_state": ["The learned potential PET-MAD, first guess at the structure, which DFT may not use (8 atoms): 13 s on 4 vCPUs (AMD EPYC).", "r²SCAN single point, 4 runs (8 atoms): from 9 s (225 k-points, light settings) to 24 s (540 k-points) on 4 vCPUs (AMD EPYC), summing to 60 s.", "r²SCAN relaxation, 2 runs (8 atoms, 5 steps): 9 s (240 k-points) and 10 s (540 k-points) on 16 vCPUs (AMD EPYC).", "r²SCAN single point with band energies (8 atoms, 300 k-points, bands at 244 k-points): 8 s on 16 vCPUs (AMD EPYC).", "Together these used 12 vCPU-minutes."]}}